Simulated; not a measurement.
{"formula": "MgIn(BO3)2", "space_group": "R-3", "property": "a calculation that gave no result", "of": {"calculation": "magnetocrystalline anisotropy", "settings": {"functional": "r2SCAN", "self-consistent": false}}, "method": {"name": "magnetocrystalline anisotropy, for the crystal as relaxed in r²SCAN", "program": "dft"}, "notes": ["The remaining notes are on the crystal's structure and ground state.", "r²SCAN can give a metal moments that are too large, or that the real one lacks, and can choose the wrong order."], "caution": "The crystal's structure or ground state is in some doubt; see the notes after the results.", "structure": {"cell": {"a": 4.757, "c": 15.379}, "sites": [["Mg", "3a", 0, 0, 0], ["In", "3b", 0, 0, 0.5], ["B", "6c", 0, 0, 0.2512], ["O", "18f", 0.0096, 0.2923, 0.749]], "relaxed_in": "r²SCAN", "starting_structure": "a calculated one from the Alexandria database"}, "ground_state": {"method": "r²SCAN", "program": "dft", "energy_above_hull_meV_per_atom": 119, "magnetic_order": "ferromagnetic", "kind_of_order_is_decided_in_this_method": false}, "notes_on_the_results": {"notes": ["The anisotropy is not settled, since the spins' response to spin–orbit coupling could not be solved.", "The remaining notes are on the crystal's structure and ground state.", "The magnetic order is undecided, since a rougher run with opposed spins, which are slight within the atomic spheres, ended near or below parallel spins and wasn't followed up.", "The crystal's carriers and moments are those of holes in its anions' p bands. A functional without exact exchange spreads such holes too far, and so can a hybrid on the same symmetric structure. A real crystal would probably trap them, on single anions or in bonds between two, and not be a magnetic metal."]}, "run_times": {"this_calculation": ["r²SCAN single point with force-theorem magnetic anisotropy, stopped by an error (10 atoms, 432 k-points, spin-polarised): 30 s on 16 vCPUs (Intel Xeon)."]}}